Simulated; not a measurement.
{"material": "amorphous Hf₀.₇Nb₀.₃O₁.₅₆N₀.₃₉ on SiGe₃", "family": "amorphous insulators on silicon, germanium and other cubic channels", "design": {"channel": "SiGe3", "host": "Hf", "guest": "Nb", "share": 0.3, "nitrogen": 0.2}, "what": "one cell of amorphous Hf₀.₇Nb₀.₃O₁.₅₆N₀.₃₉", "formula": "Hf24Nb10N14O52", "method": "Quenched from the melt with the learned potential PET-MAD, which also gave the vibrations, and relaxed with its cell in r²SCAN (our DFT code). The gap with vibrations is from one snapshot, so its difference from the gap at rest is noisy. A gap is at Γ. It passes over one filled level for every 20 anions, and up to as many empty ones that are spread over fewer than ten atoms. The optical permittivity is from r²SCAN in VASP.", "check_against_measurements": {"summary": "This method failed its check, against internal photoemission from one group on 12 channels and photoemission from seven groups on silicon. Between channels, a change in the insulator's conduction edge over the channel's valence edge was 0.68 eV off (root mean square), where 0.5 was allowed and predicting no change gives 0.70. A change of insulator was 0.69 eV off for electrons, against 0.64, and 0.87 for holes, against 0.92. Without silica, both were about twice as far off as predicting no change. Against internal photoemission, the conduction edges of insulators other than silica lay 0.5 eV too low on silicon, on average, and 0.5 eV too high on germanium. Barriers for holes were 0.7 eV too high on average, and Al₂O₃'s and HfO₂'s on silicon 0.9 to 2.3 eV too high. Nine of the alloy channels weren't compared, SiGe among them. The channel's gap, which the barrier for electrons subtracts, is unchecked, as are the density, the permittivity and the bonds.", "properties": {}}, "caveats": ["By our own rule, a cell is partly crystallised if its cations' strongest Bragg peak is over half a perfect crystal's. Glassy ones have 0.15 to 0.4 of it, and some lie between.", "The hybrid's gaps of these glasses can miss those of real films by about 2 eV either way. Silica's is 9.9 eV against a measured 8.9 (Afanas'ev and Stesmans, 2000)."], "quench_ps": 13.8, "partly_crystallised": false, "density_g_cm3": 7.917, "optical_permittivity_zz": 5.19, "gap_ev": {"r2scan": 2.611, "hse06": 3.46, "dielectric_dependent_pbe0": 3.757, "dielectric_dependent_pbe0_with_vibrations": 4.151}, "cations": {"Hf": {"anions_around": 6.333, "median_bond_angstrom": 2.128}, "Nb": {"anions_around": 5.6, "median_bond_angstrom": 2.011}}, "largest_force_left_ev_angstrom": 0.042, "structure_from_learned_potential": {"lattice_angstrom": [[10.973, 0.0, 0.0], [0.0, 10.973, 0.0], [0.0, 0.0, 10.973]], "sites_fractional": [["O", 0.9326, 0.3627, 0.8304], ["Nb", 0.5461, 0.6917, 0.4683], ["N", 0.6588, 0.3532, 0.7383], ["O", 0.962, 0.9214, 0.2086], ["Hf", 0.9376, 0.9821, 0.6738], ["Nb", 0.7308, 0.9143, 0.5026], ["N", 0.5791, 0.1438, 0.2272], ["Hf", 0.4902, 0.3964, 0.6574], ["O", 0.2372, 0.5504, 0.9318], ["O", 0.2084, 0.8426, 0.1676], ["Hf", 0.4307, 0.1472, 0.8364], ["N", 0.4447, 0.2134, 0.66], ["O", 0.568, 0.408, 0.2513], ["O", 0.117, 0.4558, 0.3381], ["N", 0.4662, 0.641, 0.3249], ["Hf", 0.3163, 0.7687, 0.3084], ["Hf", 0.0917, 0.4409, 0.8537], ["Hf", 0.224, 0.2108, 0.0364], ["N", 0.4978, 0.5416, 0.0611], ["Hf", 0.5271, 0.2684, 0.366], ["O", 0.5239, 0.5913, 0.7864], ["O", 0.1802, 0.8842, 0.3999], ["O", 0.8492, 0.4638, 0.2168], ["Hf", 0.5434, 0.7657, 0.0736], ["N", 0.621, 0.7975, 0.6169], ["O", 0.0553, 0.819, 0.9754], ["O", 0.2397, 0.174, 0.8377], ["O", 0.388, 0.1423, 0.4104], ["O", 0.4115, 0.192, 0.0186], ["Nb", 0.9937, 0.5377, 0.253], ["O", 0.8306, 0.1951, 0.3182], ["N", 0.7386, 0.95, 0.3201], ["Hf", 0.3941, 0.4911, 0.2267], ["N", 0.0928, 0.0765, 0.0682], ["N", 0.4109, 0.8485, 0.4764], ["N", 0.0373, 0.1406, 0.6456], ["O", 0.3527, 0.5047, 0.6068], ["O", 0.0852, 0.148, 0.3456], ["O", 0.9144, 0.3936, 0.4734], ["Nb", 0.4126, 0.5373, 0.9113], ["Hf", 0.2479, 0.2437, 0.3342], ["Hf", 0.9436, 0.2116, 0.4702], ["Hf", 0.7606, 0.4153, 0.5744], ["O", 0.8739, 0.0308, 0.5007], ["O", 0.8286, 0.7764, 0.8084], ["O", 0.2549, 0.0385, 0.5933], ["Nb", 0.4188, 0.0136, 0.5413], ["O", 0.1859, 0.2901, 0.5046], ["Hf", 0.2003, 0.4843, 0.5254], ["Nb", 0.6672, 0.6913, 0.7379], ["O", 0.9386, 0.6817, 0.3211], ["O", 0.0153, 0.6133, 0.8358], ["O", 0.264, 0.6196, 0.1888], ["O", 0.6095, 0.9488, 0.0621], ["O", 0.1637, 0.3815, 0.7016], ["O", 0.595, 0.5512, 0.5535], ["O", 0.6965, 0.7507, 0.4031], ["Hf", 0.9042, 0.6917, 0.9609], ["Hf", 0.2106, 0.7909, 0.5676], ["O", 0.9109, 0.0005, 0.8615], ["O", 0.4182, 0.379, 0.846], ["O", 0.4535, 0.9856, 0.7158], ["Hf", 0.9453, 0.6856, 0.6736], ["O", 0.0272, 0.6063, 0.0922], ["O", 0.0669, 0.8496, 0.6726], ["O", 0.8123, 0.0682, 0.0548], ["O", 0.2458, 0.6562, 0.442], ["Hf", 0.8106, 0.7965, 0.2443], ["Nb", 0.9714, 0.9728, 0.0275], ["O", 0.1161, 0.3426, 0.9982], ["O", 0.6824, 0.6822, 0.1675], ["O", 0.7476, 0.9981, 0.6965], ["O", 0.6189, 0.1156, 0.8503], ["O", 0.3202, 0.7736, 0.712], ["Nb", 0.7428, 0.0926, 0.2183], ["O", 0.4433, 0.8635, 0.1943], ["N", 0.7988, 0.5691, 0.689], ["Hf", 0.1974, 0.7092, 0.0402], ["N", 0.5974, 0.8088, 0.8777], ["Nb", 0.1911, 0.1968, 0.6628], ["O", 0.865, 0.8184, 0.5692], ["O", 0.7075, 0.3461, 0.0227], ["O", 0.6006, 0.0476, 0.5153], ["O", 0.3723, 0.3834, 0.3824], ["O", 0.394, 0.9807, 0.9375], ["Hf", 0.652, 0.1701, 0.6594], ["Hf", 0.1267, 0.9883, 0.2565], ["Nb", 0.4252, 0.8428, 0.8312], ["Hf", 0.4571, 0.0433, 0.1236], ["O", 0.2845, 0.0932, 0.2051], ["Hf", 0.7186, 0.9689, 0.8989], ["O", 0.2824, 0.3337, 0.1753], ["O", 0.8163, 0.2342, 0.6068], ["N", 0.6141, 0.3161, 0.5106], ["O", 0.0967, 0.6205, 0.5986], ["O", 0.7664, 0.5716, 0.9657], ["Hf", 0.7703, 0.4114, 0.8675], ["O", 0.8242, 0.829, 0.0523], ["Hf", 0.6806, 0.4846, 0.1289], ["N", 0.3742, 0.7386, 0.9669]]}, "structure_after_r2scan": {"lattice_angstrom": [[11.233, 0.113, 0.05], [0.113, 10.676, 0.222], [0.05, 0.222, 10.921]], "sites_fractional": [["O", 0.9403, 0.3529, 0.8338], ["Nb", 0.5392, 0.6997, 0.4674], ["N", 0.6636, 0.3586, 0.74], ["O", 0.9619, 0.9177, 0.2064], ["Hf", 0.9346, 0.9908, 0.6697], ["Nb", 0.7329, 0.9197, 0.4992], ["N", 0.5751, 0.143, 0.2281], ["Hf", 0.4923, 0.404, 0.6586], ["O", 0.2347, 0.5475, 0.9343], ["O", 0.2036, 0.8426, 0.1689], ["Hf", 0.4363, 0.141, 0.8345], ["N", 0.4552, 0.2134, 0.6552], ["O", 0.5728, 0.3992, 0.2544], ["O", 0.1221, 0.445, 0.3427], ["N", 0.4677, 0.6346, 0.3339], ["Hf", 0.3127, 0.7693, 0.3094], ["Hf", 0.0921, 0.4382, 0.8537], ["Hf", 0.2277, 0.2048, 0.0317], ["N", 0.5034, 0.5413, 0.059], ["Hf", 0.5289, 0.2571, 0.3792], ["O", 0.5021, 0.6167, 0.7873], ["O", 0.1857, 0.8936, 0.3998], ["O", 0.8478, 0.46, 0.2038], ["Hf", 0.5417, 0.7606, 0.0757], ["N", 0.6308, 0.8055, 0.6214], ["O", 0.0508, 0.8147, 0.976], ["O", 0.2446, 0.1688, 0.8366], ["O", 0.3843, 0.1332, 0.4083], ["O", 0.4122, 0.1905, 0.014], ["Nb", 0.9761, 0.5209, 0.2835], ["O", 0.8224, 0.2072, 0.3054], ["N", 0.7466, 0.958, 0.3163], ["Hf", 0.4024, 0.4846, 0.2245], ["N", 0.0917, 0.0742, 0.0617], ["N", 0.4152, 0.8458, 0.4772], ["N", 0.0377, 0.1453, 0.6318], ["O", 0.3562, 0.511, 0.5998], ["O", 0.0825, 0.1591, 0.3414], ["O", 0.9044, 0.4154, 0.4406], ["Nb", 0.4076, 0.539, 0.915], ["Hf", 0.2466, 0.2488, 0.3284], ["Hf", 0.9337, 0.2161, 0.4521], ["Hf", 0.7582, 0.4303, 0.5682], ["O", 0.8716, 0.0428, 0.4925], ["O", 0.8261, 0.7756, 0.8125], ["O", 0.2592, 0.0301, 0.5989], ["Nb", 0.4223, 0.0123, 0.5445], ["O", 0.2078, 0.2869, 0.5082], ["Hf", 0.2045, 0.486, 0.5291], ["Nb", 0.667, 0.6865, 0.7379], ["O", 0.9216, 0.674, 0.3363], ["O", 0.0113, 0.6106, 0.8447], ["O", 0.2735, 0.6183, 0.1956], ["O", 0.6132, 0.9474, 0.0681], ["O", 0.1644, 0.3816, 0.7002], ["O", 0.5992, 0.5637, 0.5772], ["O", 0.6882, 0.7569, 0.4008], ["Hf", 0.9039, 0.6804, 0.9742], ["Hf", 0.2053, 0.7971, 0.5735], ["O", 0.9082, 0.0035, 0.8556], ["O", 0.4199, 0.3823, 0.8407], ["O", 0.4565, 0.9803, 0.7177], ["Hf", 0.9451, 0.6891, 0.6801], ["O", 0.0223, 0.6067, 0.1138], ["O", 0.062, 0.856, 0.6723], ["O", 0.811, 0.0694, 0.0474], ["O", 0.2383, 0.6609, 0.4446], ["Hf", 0.8068, 0.7952, 0.2438], ["Nb", 0.9705, 0.9736, 0.023], ["O", 0.1166, 0.3397, 0.003], ["O", 0.6835, 0.6775, 0.1666], ["O", 0.7487, 0.0027, 0.6876], ["O", 0.6194, 0.1103, 0.8458], ["O", 0.3121, 0.7763, 0.7151], ["Nb", 0.7376, 0.1036, 0.2057], ["O", 0.4403, 0.8599, 0.1951], ["N", 0.806, 0.5709, 0.6869], ["Hf", 0.1901, 0.7022, 0.0495], ["N", 0.5994, 0.8019, 0.8856], ["Nb", 0.1882, 0.1917, 0.661], ["O", 0.867, 0.8238, 0.5635], ["O", 0.7128, 0.3276, 0.0307], ["O", 0.5998, 0.0601, 0.5048], ["O", 0.3778, 0.3756, 0.3799], ["O", 0.4054, 0.9725, 0.941], ["Hf", 0.6558, 0.1764, 0.6565], ["Hf", 0.1202, 0.9919, 0.2517], ["Nb", 0.4269, 0.828, 0.8322], ["Hf", 0.4606, 0.0417, 0.1252], ["O", 0.2786, 0.096, 0.2023], ["Hf", 0.7212, 0.9567, 0.9001], ["O", 0.2907, 0.3399, 0.1682], ["O", 0.8199, 0.249, 0.5975], ["N", 0.615, 0.3314, 0.5116], ["O", 0.0963, 0.621, 0.6074], ["O", 0.7679, 0.5595, 0.9604], ["Hf", 0.7777, 0.3945, 0.872], ["O", 0.8243, 0.8284, 0.0496], ["Hf", 0.6819, 0.4745, 0.1283], ["N", 0.3675, 0.7352, 0.9726]]}, "run_times": ["r²SCAN and HSE06 on the channel's crystal in our DFT code (8 atoms): 227 s on 16 vCPUs (AMD EPYC).", "melt, quench and vibrations of the glass with PET-MAD, 6 runs (100 atoms): 852 to 2,712 s each on 4 vCPUs (AMD EPYC, Intel Xeon).", "r²SCAN relaxation of the glass in our DFT code, 6 runs (100 atoms): 165 to 1,984 s each on 16 vCPUs (AMD EPYC, Intel Xeon).", "levels of the glass in our DFT code, once with HSE06 and twice with dielectric-dependent PBE0, 6 runs (100 atoms): 348 to 822 s each on 16 vCPUs (AMD EPYC, Intel Xeon).", "melt and quench of the insulator on the channel with PET-MAD, 10 runs (221 atoms): 824 to 1,153 s each on 16 vCPUs (AMD EPYC, Intel Xeon).", "r²SCAN relaxation of the stack in our DFT code, 10 runs (221 atoms): 248 to 1,446 s each on 16 vCPUs (AMD EPYC, Intel Xeon)."]}